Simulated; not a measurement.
{"material": "amorphous SiO₂/largely crystalline HfO₂ with an oxide layer of 75% Mo and 25% Ti", "family": "dipole layers between amorphous silica and largely crystalline hafnia", "design": {"dopant": "Mo", "codopant": "Ti", "share": 25}, "added_cations_1e14_per_cm2": {"Mo": 5.44, "Ti": 1.81}, "method": "Learned potentials made this structure. NEP89 quenched the two films, and PET-MAD relaxed them, and then, with every mass set to 25 u, melted the middle of the stack at 5000 K, held it at 3200 K for 4.5 ps, cooled it to 1400 K in 9 ps and then to 100 K, and relaxed it. r²SCAN at 500 eV (PAW, Γ point, dipole correction) then relaxed it for up to 12 steps, towards 0.12 eV/Å. Atoms tagged 0 stayed where the potentials put them, and those tagged 2 moved as one body. The undoped stacks' and crystalline oxides' values were calculated beforehand in the DFT code, with the same PAW files. A threshold shift is the vacuum step of a blank, which is the same stack with a layer of HfO₂, less this stack's.", "check_against_measurements": "This method missed its check: for six elements, differences between mean shifts were 0.32 V off, where 0.25 was allowed and predicting no change gives 0.44. That supports a large change's direction, and not its size. The other quantities are unchecked. No measured shift was compared for Mo. Measured with Ti alone, in other stacks: about +0.25 V for 1 nm of its oxide (Maeng et al., Applied Physics Letters 96, 082905, 2010).", "limits": "There is no silicon channel, gate metal or fixed charge, and the layer was put at the interface by hand. The potentials have no explicit long-range electrostatics. PET-MAD's energies favour large dipoles more than r²SCAN's do, so it probably exaggerates differences between layers. The slab's free faces can set its gap. The melt's height is fixed by an assumed volume for each oxide, which the added thickness mostly repeats.", "note": "This is one small glass. Its step scatters from glass to glass by 0.6 to 1.2 V, depending on the layer, so only the mean of many is a prediction. A state's shares are as the DFT code divides it among the atoms, and another division would give other shares.", "zero_of_the_shifts": "The blank only adds HfO₂ to HfO₂, which should shift nothing, yet its vacuum step lies 0.26 ± 0.05 V from that of the stack with no layer, for an unknown cause. So the zero of these shifts is unsure by about that much, and those from the blank were mostly more negative than the measured ones.", "threshold_shift_of_all_cells_V": {"mean": -0.298, "standard_error": 0.073, "cells": 119, "mean_from_the_stack_with_no_layer": -0.015}, "r2SCAN": {"vacuum_step_hafnia_less_silica_eV": -0.633, "slab_gap_eV": 2.01, "highest_filled_state_shares": {"O": 0.96, "Si": 0.0, "Hf": 0.04, "Ti": 0.0, "Mo": 0.0}, "lowest_empty_state_shares": {"O": 0.37, "Si": 0.01, "Hf": 0.02, "Ti": 0.06, "Mo": 0.54}, "threshold_shift_V": -1.069, "largest_force_left_eV_per_angstrom": 0.043, "dopants": {"Mo": {"effective_coordination_number": 3.93, "oxygen_bond_angstrom": 1.78, "share_of_its_oxygens_on_Si": 0.21, "share_of_its_oxygens_on_Hf": 0.42}, "Ti": {"effective_coordination_number": 4.72, "oxygen_bond_angstrom": 1.891, "share_of_its_oxygens_on_Si": 0.2, "share_of_its_oxygens_on_Hf": 0.5}}, "Si_O_Si_bridges": 44, "oxygens_on_one_Si": 8, "O_O_bonds": 0}, "structure_from_the_learned_potentials": {"cell_angstrom": [10.5, 10.5, 30.0], "elements": "O O O O O Si Si Si Si O Si Si O O O O O O O O Si Si O O Si Si O O O O Si O O Si Si O O Si O O Si Si Si Si O Si O O O O O O Si Si O O O Si O O O O O Si O O O O O Si O O Hf O Hf Hf Hf Hf O O O O O O O O O O O Hf O O O O O O O O O O O O O O Hf Hf Hf O O O O O Hf Hf Hf O O O O O Hf Hf Hf Hf Hf Hf O Hf O Hf Hf O O O O O Hf Hf O O Hf O O O O O O O O O O O O Ti O Mo O Ti O O O Mo Mo O O O Mo O O O O O Mo Mo", "tags": "011010011110010011100101011000111100001111111011100001110000000000111001221111211121211221222121121212211212212121211212122122221122111121222112111111111111111111111111111111", "positions_angstrom": [[1.5, 6.109, 8.496], [0.288, 1.021, 11.558], [7.649, 5.378, 14.525], [9.453, 1.032, 5.169], [2.61, 5.227, 16.258], [4.208, 8.184, 6.174], [9.647, 2.476, 5.964], [9.258, 6.281, 11.155], [2.868, 7.771, 14.107], [4.046, 9.622, 10.73], [7.059, 4.63, 9.474], [3.072, 6.487, 8.363], [7.533, 4.379, 7.865], [10.127, 4.81, 8.964], [8.498, 3.562, 5.55], [2.8, 2.696, 7.488], [2.27, 1.219, 9.798], [9.472, 2.856, 10.278], [5.084, 7.383, 11.756], [9.347, 2.106, 7.527], [7.524, 4.675, 6.279], [0.048, 4.032, 10.351], [7.769, 8.031, 7.608], [4.607, 4.768, 14.328], [6.704, 9.218, 7.638], [10.477, 6.394, 8.69], [8.008, 5.56, 10.422], [3.265, 4.152, 5.404], [8.193, 6.123, 5.894], [9.105, 8.671, 5.368], [1.704, 1.762, 11.205], [6.055, 2.722, 12.686], [9.121, 0.376, 9.654], [6.718, 2.076, 11.337], [9.963, 10.041, 5.68], [0.976, 9.902, 5.161], [5.645, 8.907, 6.453], [2.952, 1.328, 8.353], [5.909, 0.836, 10.76], [2.538, 1.473, 12.541], [4.639, 6.116, 10.816], [4.365, 8.831, 12.083], [9.39, 1.374, 10.88], [3.392, 4.929, 13.296], [9.966, 7.208, 10.01], [2.338, 2.895, 5.932], [8.117, 1.423, 11.852], [3.48, 6.717, 9.889], [5.669, 5.44, 9.764], [3.351, 7.867, 7.527], [0.69, 3.065, 5.799], [9.98, 10.101, 7.303], [4.397, 5.188, 6.042], [5.104, 10.368, 9.774], [5.962, 9.189, 9.081], [3.986, 4.991, 11.8], [5.934, 4.643, 5.839], [2.359, 10.478, 5.776], [3.961, 5.355, 7.61], [3.424, 9.337, 5.354], [2.252, 0.192, 7.408], [2.692, 1.472, 5.181], [4.458, 0.77, 8.616], [8.807, 7.499, 6.501], [10.143, 7.243, 7.364], [4.354, 6.725, 5.427], [8.964, 7.093, 12.525], [10.296, 5.1, 11.554], [6.834, 3.175, 10.16], [9.003, 0.622, 8.084], [7.481, 0.161, 7.654], [2.889, 8.654, 12.784], [3.931, 4.969, 24.41], [5.081, 3.218, 24.835], [4.69, 4.805, 16.333], [5.531, 3.45, 19.444], [8.164, 5.156, 20.775], [8.484, 8.941, 17.32], [10.331, 3.228, 24.839], [4.08, 9.922, 21.118], [5.412, 1.466, 19.973], [1.419, 3.116, 21.229], [2.639, 3.226, 24.786], [6.535, 9.089, 16.437], [5.402, 4.97, 23.021], [6.862, 10.082, 21.222], [6.774, 6.694, 21.034], [5.401, 8.471, 23.019], [10.328, 10.227, 24.834], [5.888, 6.723, 19.05], [7.886, 10.226, 24.784], [7.928, 8.475, 22.827], [5.402, 1.473, 23.016], [9.564, 5.03, 19.155], [2.637, 10.223, 24.782], [1.85, 8.262, 19.666], [9.162, 2.876, 20.53], [2.681, 1.478, 22.826], [4.027, 3.304, 20.889], [2.679, 8.477, 22.822], [4.458, 8.172, 19.164], [5.078, 10.222, 24.831], [5.076, 6.72, 24.834], [2.403, 1.557, 19.238], [0.314, 6.697, 19.49], [1.267, 10.228, 23.308], [3.496, 1.334, 20.885], [7.93, 4.974, 22.829], [10.327, 6.724, 24.835], [1.471, 0.096, 21.218], [7.885, 6.728, 24.785], [3.834, 6.818, 21.3], [6.52, 3.222, 23.309], [0.378, 1.554, 20.434], [1.27, 3.228, 23.311], [1.814, 4.814, 18.975], [1.298, 6.301, 21.174], [7.931, 1.477, 22.828], [4.524, 5.306, 19.508], [7.888, 3.225, 24.786], [2.15, 3.065, 17.965], [3.929, 8.471, 24.407], [9.18, 8.475, 24.412], [2.853, 4.968, 20.727], [6.516, 6.722, 23.31], [9.183, 4.974, 24.413], [2.635, 6.727, 24.778], [3.934, 1.472, 24.41], [9.732, 8.43, 18.8], [7.474, 1.433, 20.626], [6.518, 10.223, 23.309], [0.151, 8.477, 23.022], [7.253, 8.376, 18.885], [6.761, 3.388, 21.2], [8.959, 7.688, 15.866], [4.061, 10.154, 15.83], [9.183, 1.477, 24.414], [8.319, 8.75, 20.612], [0.153, 1.48, 23.023], [2.68, 4.972, 22.824], [1.265, 6.726, 23.306], [4.128, 2.054, 14.59], [6.921, 7.928, 14.158], [0.151, 4.976, 23.02], [4.215, 3.387, 17.748], [9.344, 3.234, 16.597], [0.275, 1.637, 14.452], [9.003, 0.28, 16.469], [0.55, 6.616, 17.356], [8.113, 2.226, 14.432], [7.039, 4.914, 19.091], [2.004, 2.47, 16.105], [6.175, 3.364, 15.87], [2.166, 2.201, 14.277], [0.162, 2.33, 18.517], [3.365, 8.365, 20.577], [1.669, 8.021, 15.197], [9.079, 3.302, 18.61], [5.662, 6.256, 17.102], [9.289, 6.919, 20.852], [5.227, 9.645, 13.192], [1.208, 6.288, 15.801], [9.362, 1.818, 15.53], [10.445, 5.631, 14.847], [2.237, 3.829, 13.597], [6.311, 0.651, 14.917], [5.35, 9.339, 15.121], [4.302, 7.754, 14.867], [7.482, 2.346, 18.707], [9.163, 0.18, 20.33], [1.452, 3.341, 10.774], [2.501, 6.254, 13.678], [5.854, 2.29, 14.493], [8.286, 6.911, 14.289]]}, "structure_after_r2SCAN": {"cell_angstrom": [10.5, 10.5, 30.0], "elements": "O O O O O Si Si Si Si O Si Si O O O O O O O O Si Si O O Si Si O O O O Si O O Si Si O O Si O O Si Si Si Si O Si O O O O O O Si Si O O O Si O O O O O Si O O O O O Si O O Hf O Hf Hf Hf Hf O O O O O O O O O O O Hf O O O O O O O O O O O O O O Hf Hf Hf O O O O O Hf Hf Hf O O O O O Hf Hf Hf Hf Hf Hf O Hf O Hf Hf O O O O O Hf Hf O O Hf O O O O O O O O O O O O Ti O Mo O Ti O O O Mo Mo O O O Mo O O O O O Mo Mo", "tags": "011010011110010011100101011000111100001111111011100001110000000000111001221111211121211221222121121212211212212121211212122122221122111121222112111111111111111111111111111111", "positions_angstrom": [[1.5, 6.109, 8.496], [0.317, 1.019, 11.562], [7.78, 5.295, 14.576], [9.453, 1.032, 5.169], [2.694, 5.232, 16.23], [4.208, 8.184, 6.174], [9.647, 2.476, 5.964], [9.269, 6.278, 11.16], [2.928, 7.766, 14.111], [4.08, 9.636, 10.75], [7.073, 4.634, 9.472], [3.072, 6.487, 8.363], [7.533, 4.379, 7.865], [10.133, 4.812, 8.961], [8.498, 3.562, 5.55], [2.8, 2.696, 7.488], [2.263, 1.219, 9.787], [9.498, 2.851, 10.277], [5.113, 7.375, 11.736], [9.347, 2.106, 7.527], [7.524, 4.675, 6.279], [0.067, 4.032, 10.346], [7.769, 8.031, 7.608], [4.686, 4.754, 14.299], [6.704, 9.218, 7.638], [10.48, 6.399, 8.694], [8.013, 5.562, 10.427], [3.265, 4.152, 5.404], [8.193, 6.123, 5.894], [9.105, 8.671, 5.368], [1.728, 1.768, 11.203], [6.09, 2.715, 12.672], [9.146, 0.377, 9.649], [6.753, 2.074, 11.327], [9.963, 10.041, 5.68], [0.976, 9.902, 5.161], [5.645, 8.907, 6.453], [2.952, 1.328, 8.353], [5.944, 0.845, 10.73], [2.592, 1.478, 12.515], [4.658, 6.113, 10.799], [4.424, 8.829, 12.089], [9.422, 1.369, 10.88], [3.458, 4.916, 13.286], [9.966, 7.21, 10.011], [2.338, 2.895, 5.932], [8.144, 1.41, 11.842], [3.49, 6.717, 9.885], [5.684, 5.446, 9.738], [3.351, 7.867, 7.527], [0.69, 3.065, 5.799], [9.98, 10.101, 7.303], [4.397, 5.188, 6.042], [5.118, 10.373, 9.772], [5.963, 9.184, 9.077], [4.025, 4.978, 11.778], [5.934, 4.643, 5.839], [2.359, 10.478, 5.776], [3.961, 5.355, 7.61], [3.424, 9.337, 5.354], [2.252, 0.192, 7.408], [2.692, 1.472, 5.181], [4.458, 0.77, 8.616], [8.807, 7.499, 6.501], [10.143, 7.243, 7.364], [4.354, 6.725, 5.427], [8.973, 7.077, 12.534], [10.308, 5.096, 11.546], [6.863, 3.178, 10.154], [9.003, 0.622, 8.084], [7.481, 0.161, 7.654], [2.954, 8.67, 12.804], [4.043, 4.956, 24.383], [5.193, 3.206, 24.808], [4.771, 4.783, 16.308], [5.64, 3.437, 19.429], [8.28, 5.161, 20.755], [8.6, 8.947, 17.308], [10.443, 3.215, 24.812], [4.198, 9.911, 21.105], [5.516, 1.454, 19.941], [1.525, 3.089, 21.189], [2.751, 3.213, 24.758], [6.628, 9.077, 16.416], [5.514, 4.957, 22.994], [6.968, 10.064, 21.192], [6.892, 6.691, 21.0], [5.512, 8.458, 22.991], [10.44, 10.214, 24.806], [5.998, 6.708, 19.018], [7.998, 10.213, 24.757], [8.04, 8.462, 22.8], [5.514, 1.46, 22.989], [9.694, 5.022, 19.158], [2.748, 10.21, 24.754], [1.96, 8.254, 19.646], [9.255, 2.86, 20.498], [2.792, 1.465, 22.799], [4.133, 3.287, 20.868], [2.79, 8.464, 22.794], [4.568, 8.151, 19.141], [5.19, 10.209, 24.804], [5.188, 6.707, 24.806], [2.516, 1.528, 19.197], [0.43, 6.705, 19.476], [1.378, 10.215, 23.281], [3.592, 1.319, 20.858], [8.041, 4.961, 22.802], [10.439, 6.711, 24.808], [1.583, 0.089, 21.181], [7.996, 6.715, 24.757], [3.941, 6.818, 21.294], [6.632, 3.209, 23.282], [0.478, 1.535, 20.4], [1.382, 3.215, 23.283], [1.948, 4.796, 18.947], [1.404, 6.274, 21.143], [8.043, 1.464, 22.801], [4.653, 5.302, 19.514], [8.0, 3.212, 24.759], [2.252, 3.05, 17.961], [4.041, 8.458, 24.38], [9.291, 8.462, 24.385], [2.971, 4.959, 20.704], [6.628, 6.709, 23.282], [9.294, 4.961, 24.386], [2.747, 6.714, 24.75], [4.046, 1.459, 24.382], [9.856, 8.436, 18.744], [7.567, 1.418, 20.599], [6.629, 10.21, 23.282], [0.263, 8.464, 22.995], [7.37, 8.348, 18.847], [6.868, 3.379, 21.171], [9.041, 7.685, 15.841], [4.159, 10.145, 15.831], [9.295, 1.464, 24.386], [8.411, 8.738, 20.592], [0.264, 1.468, 22.995], [2.792, 4.959, 22.797], [1.377, 6.713, 23.279], [4.201, 2.014, 14.569], [6.922, 7.792, 14.206], [0.262, 4.963, 22.993], [4.306, 3.394, 17.737], [9.434, 3.229, 16.56], [0.347, 1.652, 14.433], [9.083, 0.295, 16.441], [0.607, 6.576, 17.337], [8.168, 2.231, 14.393], [7.168, 4.901, 19.062], [2.1, 2.494, 16.077], [6.237, 3.326, 15.861], [2.245, 2.189, 14.274], [0.261, 2.34, 18.49], [3.476, 8.356, 20.56], [1.721, 8.017, 15.184], [9.172, 3.306, 18.601], [5.75, 6.219, 17.072], [9.405, 6.928, 20.824], [5.33, 9.604, 13.185], [1.28, 6.279, 15.782], [9.423, 1.824, 15.495], [10.536, 5.598, 14.823], [2.307, 3.819, 13.583], [6.402, 0.617, 14.882], [5.434, 9.309, 15.12], [4.354, 7.746, 14.877], [7.582, 2.334, 18.679], [9.256, 0.169, 20.278], [1.472, 3.346, 10.766], [2.58, 6.252, 13.665], [5.93, 2.253, 14.481], [8.343, 6.853, 14.311]]}, "run_times": ["melt and quench of 2 cells with the learned potential PET-MAD, 64 runs (174 atoms): 2,381 to 6,620 s each on 4 vCPUs (AMD EPYC, Intel Xeon).", "r²SCAN relaxation, 127 runs (174 atoms): 99 to 1,526 s each on 16 vCPUs (AMD EPYC, Intel Xeon).", "HSE06 single point, 4 runs (174 atoms): 614 to 946 s each on 16 vCPUs (AMD EPYC, Intel Xeon)."]}